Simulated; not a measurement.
{"formula": "PtRuO4", "space_group": "I4_1md", "property": "Bader charges", "method": {"name": "r²SCAN, with Bader's analysis of the density", "program": "our DFT code", "known_error": "In our tests on over 100 crystals, our DFT code's and VASP's mean charges of an element differed by 0.01 e in the median, and by about 0.3 e at most, in perchlorates, where our DFT code's match a calculation with all the electrons."}, "notes": ["A Bader charge is not an oxidation state: in a salt it's usually smaller, and in an alloy it also counts how the atoms share the space.", "Our own script averages the atoms' charges, and gives any maximum of the density on a bond between two like atoms of a non-metal or metalloid to those atoms.", "The values leave out spin–orbit coupling.", "The remaining notes are on the crystal's structure and ground state.", "The magnetic orders were compared without spin–orbit coupling, which is strong on Ru, and can change which is lowest.", "r²SCAN can choose the wrong magnetic order, or give one to a crystal that really has none."], "caution": "The crystal's structure or ground state is in some doubt; see the notes after the results.", "structure": {"cell": {"a": 6.399, "c": 6.276}, "sites": [["Pt", "4a", 0, 0, 0], ["Ru", "4a", 0, 0, 0.4962], ["O", "8b", 0, 0.3058, 0.5008], ["O", "8b", 0, 0.3104, 0.9954]], "relaxed_in": "r²SCAN", "starting_structure": "a calculated one from the Alexandria database"}, "values": {"mean_charges_e": {"Pt": 1.73, "Ru": 1.91, "O": -0.91}, "mean_basin_volumes_Å3": {"Pt": 12.3, "Ru": 10.7, "O": 10.3}}, "ground_state": {"method": "r²SCAN", "program": "our DFT code", "energy_above_hull_meV_per_atom": 0, "magnetic_order": "antiferromagnetic"}, "notes_on_the_results": {"notes": ["The remaining notes are on the crystal's structure and ground state.", "Without a U, the gap in r²SCAN of a compound with moments on an open d shell can be several times too narrow."]}, "run_times": {"this_property": ["Our DFT code, r²SCAN single point with Bader charges (12 atoms, 360 k-points, spin-polarised): 31 s on 16 vCPUs (AMD EPYC)."]}}